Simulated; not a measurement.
{"formula": "Ba2Zn3Si", "space_group": "Fmmm", "property": "orbital make-up of the electronic states", "method": {"name": "r²SCAN, with Löwdin's projections of the states", "program": "our DFT code", "known_error": "In our tests on 61 crystals, our DFT code and VASP agreed within 0.05 eV on a centre and 1 point on a share nine times in ten, but another choice of orbitals often changes a share by 10 to 60% of itself, and typically moves a centre by 0.1 eV, or by 0.3 for an early metal's d and 0.7 for a metal's p."}, "notes": ["Our DFT code projects the states on free atoms' orbitals, made orthogonal by Löwdin's method, and our own script averages over energy, so counts and shares are approximate.", "A shell's centre is the mean energy of the middle 80% of its filled states, over all its element's atoms, and its marks are the means around their 10% and 90% points. Its count includes its share of the bonds, so a formally empty shell has one too.", "In our tests against measurement (in arXiv:1505.05245 and arXiv:2007.11150), r²SCAN put the d states of Zn and Cd 1.6 to 3.2 eV too high.", "Energies are from the Fermi level, and states are counted down to −17 eV. A shell may have gaps between its marks, so its centre is a mean and needn't be a level. Weight in a distant band can pull a mark far out, and the centre too.", "Densities of states are of both spins, and are converged to about 5%, except beside narrow peaks and in dips. Those at the Fermi level are averaged over about 0.1 eV, so beside a steep edge they take in its tail.", "The empty d shell of Ba is projected on for the shares, and not for the counts.", "The d shell of Ba is wide enough to take in part of the neighbours' states, so its weight at the Fermi level can be too high.", "These states are calculated without spin–orbit coupling, which would split Ba 5p."], "caution": "Some of these results are doubtful; see the notes after them.", "values": {"filled_shells": {"Ba 5p": {"electrons_per_atom": 6.0, "centre_eV": -13.86, "lower_mark_eV": -14.1, "upper_mark_eV": -13.7}, "Zn 3d": {"electrons_per_atom": 10.0, "centre_eV": -7.42, "lower_mark_eV": -7.7, "upper_mark_eV": -7.1}, "Si 3p": {"electrons_per_atom": 4.3, "centre_eV": -1.91, "lower_mark_eV": -5.1, "upper_mark_eV": -0.6}}, "states_at_the_fermi_level_per_eV_per_atom": 0.4, "mean_states_per_eV_per_atom_in_ranges_from_the_fermi_level": {"−1.5 to 0 eV": 0.57, "−0.3 to 0 eV": 0.42, "0 to 0.3 eV": 0.63, "0 to 1.5 eV": 0.6}, "shares_at_the_fermi_level_percent": {"Ba 5d": 45, "Si 3p": 11, "Zn 3d": 1, "the rest": 43}, "states_at_the_fermi_level_per_eV_per_atom_of_its_element": {"Ba 5d": 0.54, "Zn 3d": 0.004, "Si 3p": 0.27}}, "structure": {"cell": {"a": 9.037, "b": 9.532, "c": 15.432}, "sites": [["Ba", "8f", 0.25, 0.25, 0.25], ["Ba", "8h", 0, 0.229, 0], ["Zn", "8i", 0, 0, 0.1742], ["Zn", "16n", 0.2364, 0, 0.4154], ["Si", "8i", 0, 0, 0.3354]], "relaxed_in": "r²SCAN", "starting_structure": "a calculated one from the Alexandria database"}, "ground_state": {"method": "r²SCAN", "program": "our DFT code", "energy_above_hull_meV_per_atom": 43, "magnetic_order": "none"}, "notes_on_the_results": {"notes": ["Within 1.5 eV of the Fermi level the density of states, per eV and atom and averaged over about 0.1 eV, is highest (1.13) at +0.45 eV. It stays above half of that from +0.12 to +0.72 eV. Within 1.5 eV of the Fermi level it is lowest (0.17) at −0.80 eV.", "The rest of the states lies in shells that aren't named, such as most elements' outer s, or in no orbital, as between the atoms. At the Fermi level it is so large that the named shells are a poor description. Most metals' empty p shells aren't projected on, so their neighbours' counts and shares take in part of that weight."]}, "run_times": {"this_property": ["Our DFT code, r²SCAN single point with density of states, 2 runs (12 atoms, 6×6×6 k-mesh, 11×11×11 k-mesh for the density of states): 39 s each on 16 vCPUs (AMD EPYC).", "Of these, the runs added for the analysis of the shells (methods run: r²SCAN) used 10 vCPU-minutes.", "Of these, the runs added for the analysis of the Fermi level (methods run: r²SCAN) used 10 vCPU-minutes.", "A calculation may also rest on runs that weren't added for it."]}}